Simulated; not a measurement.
{"material": "amorphous SiO₂/largely crystalline HfO₂ with an oxide layer of 75% Sc and 25% Y", "family": "dipole layers between amorphous silica and largely crystalline hafnia", "design": {"dopant": "Y", "codopant": "Sc", "share": 75}, "added_cations_1e14_per_cm2": {"Sc": 5.44, "Y": 1.81}, "method": "Learned potentials made this structure. NEP89 quenched the two films, and PET-MAD relaxed them, and then, with every mass set to 25 u, melted the middle of the stack at 5000 K, held it at 3200 K for 4.5 ps, cooled it to 1400 K in 9 ps and then to 100 K, and relaxed it. r²SCAN at 500 eV (PAW, Γ point, dipole correction) then relaxed it for up to 12 steps, towards 0.12 eV/Å. Atoms tagged 0 stayed where the potentials put them, and those tagged 2 moved as one body. The undoped stacks' and crystalline oxides' values were calculated beforehand in the DFT code, with the same PAW files. A threshold shift is the vacuum step of a blank, which is the same stack with a layer of HfO₂, less this stack's.", "check_against_measurements": "This method missed its check: for six elements, differences between mean shifts were 0.32 V off, where 0.25 was allowed and predicting no change gives 0.44. That supports a large change's direction, and not its size. The other quantities are unchecked. Measured with Sc alone, in other stacks: −0.05 V for a whole film of its oxide, with fixed charge taken out (Adachi et al., ECS Transactions 11(4), 157, 2007). Measured with Y alone, in other stacks: −0.14 V for 0.1 nm of its oxide, and −0.22 V for 0.7 nm (Zheng et al., IEEE Transactions on Electron Devices, 2022).", "limits": "There is no silicon channel, gate metal or fixed charge, and the layer was put at the interface by hand. The potentials have no explicit long-range electrostatics. PET-MAD's energies favour large dipoles more than r²SCAN's do, so it probably exaggerates differences between layers. The slab's free faces can set its gap. The melt's height is fixed by an assumed volume for each oxide, which the added thickness mostly repeats.", "note": "This is one small glass. Its step scatters from glass to glass by 0.6 to 1.2 V, depending on the layer, so only the mean of many is a prediction. A state's shares are as the DFT code divides it among the atoms, and another division would give other shares.", "zero_of_the_shifts": "The blank only adds HfO₂ to HfO₂, which should shift nothing, yet its vacuum step lies 0.26 ± 0.05 V from that of the stack with no layer, for an unknown cause. So the zero of these shifts is unsure by about that much, and those from the blank were mostly more negative than the measured ones. This layer's mean shift is negative from the blank and positive from the stack with no layer, so the calculation doesn't show which way it moves a threshold.", "threshold_shift_of_all_cells_V": {"mean": -0.136, "standard_error": 0.066, "cells": 128, "mean_from_the_stack_with_no_layer": 0.129}, "r2SCAN": {"vacuum_step_hafnia_less_silica_eV": -0.755, "slab_gap_eV": 4.062, "highest_filled_state_shares": {"Si": 0.0, "O": 0.96, "Hf": 0.04, "Sc": 0.0, "Y": 0.0}, "lowest_empty_state_shares": {"Si": 0.01, "O": 0.37, "Hf": 0.35, "Sc": 0.27, "Y": 0.01}, "threshold_shift_V": -0.096, "largest_force_left_eV_per_angstrom": 0.101, "dopants": {"Sc": {"effective_coordination_number": 4.68, "oxygen_bond_angstrom": 2.069, "share_of_its_oxygens_on_Si": 0.42, "share_of_its_oxygens_on_Hf": 0.58}, "Y": {"effective_coordination_number": 5.47, "oxygen_bond_angstrom": 2.298, "share_of_its_oxygens_on_Si": 0.58, "share_of_its_oxygens_on_Hf": 0.5}}, "Si_O_Si_bridges": 39, "oxygens_on_one_Si": 18, "O_O_bonds": 0}, "structure_from_the_learned_potentials": {"cell_angstrom": [10.5, 10.5, 29.0], "elements": "Si O Si O O O O O O Si O O O O Si Si O Si O Si O O O O Si O Si Si O O Si O O Si Si Si O O O Si O Si O O O Si Si Si Si O O O O O O O O O O O Si Si O O Si O O Si O O O O O O O Hf Hf O O Hf O O O Hf O O Hf O Hf O O Hf O Hf O O Hf Hf O O Hf O O Hf O O O O Hf Hf Hf O O O O O Hf O Hf O O O O O O O O Hf Hf O O O Hf Hf Hf O O O O O O Hf Hf O O O O Sc Y Sc O O O Sc Sc Y O O O O Sc O Sc O", "tags": "00010100001101010001111001111001111101100101001000011001000111011110001111212111112121212121211111221211212122221112212222211211122122121222122211111111111111111111", "positions_angstrom": [[9.522, 5.212, 6.539], [1.116, 10.161, 7.75], [8.882, 2.516, 6.532], [5.49, 2.698, 14.38], [2.77, 6.05, 5.707], [7.897, 3.354, 12.543], [8.828, 3.955, 5.756], [6.67, 3.954, 9.105], [2.35, 8.626, 5.825], [1.227, 9.735, 6.16], [10.35, 5.509, 12.598], [8.034, 6.755, 12.146], [7.623, 1.512, 6.265], [4.191, 8.396, 10.102], [9.323, 7.994, 6.479], [3.229, 4.451, 9.309], [2.025, 3.406, 5.444], [4.542, 7.228, 8.99], [2.175, 1.933, 7.495], [3.92, 1.956, 14.043], [8.516, 1.317, 10.648], [0.772, 1.826, 9.692], [0.456, 2.804, 12.002], [5.944, 7.46, 8.171], [6.15, 8.318, 6.791], [4.851, 7.607, 15.82], [9.669, 6.826, 12.023], [10.481, 8.202, 9.452], [2.754, 0.187, 9.634], [8.635, 5.38, 7.907], [1.447, 2.0, 6.038], [5.952, 7.412, 13.428], [6.104, 2.199, 11.018], [7.753, 9.42, 16.604], [4.602, 3.963, 15.207], [0.421, 3.321, 10.441], [1.71, 0.561, 5.317], [4.178, 3.164, 9.61], [4.992, 5.349, 14.447], [3.375, 7.465, 6.275], [9.518, 6.581, 5.697], [7.52, 1.945, 11.794], [7.717, 8.217, 6.371], [4.182, 5.77, 9.673], [3.365, 7.484, 7.9], [2.111, 4.739, 6.421], [2.751, 9.154, 10.283], [8.258, 4.146, 8.882], [6.875, 0.624, 7.432], [3.033, 4.495, 7.716], [9.944, 7.774, 7.985], [3.451, 1.686, 12.556], [1.622, 0.583, 19.933], [5.924, 9.937, 6.884], [8.842, 2.826, 8.13], [9.934, 9.674, 9.903], [4.935, 7.755, 5.82], [0.576, 4.932, 6.919], [10.242, 9.147, 5.791], [1.589, 8.243, 9.623], [8.43, 10.324, 9.92], [5.709, 2.676, 9.528], [5.98, 1.523, 8.424], [9.985, 7.047, 10.451], [4.627, 7.059, 14.329], [9.47, 4.061, 10.079], [8.736, 8.632, 19.485], [1.67, 0.915, 8.647], [10.326, 1.927, 6.161], [8.086, 10.448, 8.277], [1.768, 4.244, 10.042], [2.283, 9.495, 11.799], [3.412, 0.891, 17.89], [3.175, 6.36, 17.776], [1.44, 4.632, 23.678], [2.001, 0.16, 15.766], [8.445, 6.077, 22.148], [0.885, 10.068, 17.383], [0.916, 8.586, 19.345], [10.128, 7.027, 19.554], [1.325, 4.021, 18.168], [3.355, 8.88, 17.82], [6.688, 2.241, 21.672], [10.155, 10.221, 18.985], [1.433, 2.188, 23.616], [3.513, 3.145, 19.136], [3.188, 3.484, 23.255], [1.344, 5.977, 20.071], [6.69, 3.491, 23.259], [3.833, 0.724, 15.058], [4.943, 9.882, 23.675], [10.398, 3.391, 16.72], [10.186, 7.484, 21.657], [2.878, 5.075, 19.216], [8.205, 0.612, 19.931], [8.695, 3.951, 17.659], [1.82, 2.066, 18.494], [3.46, 9.939, 19.466], [6.693, 10.211, 21.862], [8.446, 9.889, 23.673], [6.883, 9.436, 19.759], [3.193, 4.955, 21.863], [7.293, 10.155, 15.195], [6.733, 5.058, 19.405], [10.189, 10.21, 21.851], [1.251, 0.202, 13.892], [3.188, 2.234, 21.667], [10.398, 4.794, 15.416], [4.943, 0.826, 22.153], [10.193, 8.738, 23.241], [1.44, 0.822, 22.14], [10.181, 2.238, 21.661], [5.137, 0.598, 19.803], [10.218, 1.824, 18.502], [8.437, 5.898, 20.031], [8.441, 2.196, 23.624], [4.943, 6.073, 22.151], [10.052, 8.171, 12.904], [3.194, 8.736, 23.245], [6.703, 7.489, 21.666], [3.196, 7.482, 21.662], [3.195, 10.207, 21.854], [4.937, 4.634, 23.683], [7.961, 5.106, 14.51], [5.046, 8.53, 19.673], [1.442, 7.441, 23.61], [7.354, 0.859, 13.01], [7.328, 1.644, 14.967], [5.026, 2.201, 18.115], [8.452, 7.445, 23.623], [6.692, 4.962, 21.869], [8.372, 8.071, 16.03], [8.44, 0.83, 22.146], [1.442, 6.068, 22.144], [4.913, 7.486, 17.782], [4.936, 2.191, 23.629], [8.709, 10.468, 17.425], [4.948, 7.442, 23.621], [8.442, 4.639, 23.68], [10.191, 4.956, 21.859], [4.878, 5.669, 19.899], [6.698, 8.739, 23.251], [10.188, 3.485, 23.251], [1.444, 9.882, 23.666], [10.388, 6.754, 17.62], [7.516, 9.432, 10.891], [3.233, 7.324, 13.617], [8.161, 2.022, 18.351], [7.617, 8.911, 12.979], [9.664, 4.022, 13.649], [1.751, 8.64, 15.465], [1.407, 2.002, 16.449], [9.118, 2.398, 15.222], [1.674, 1.027, 12.132], [6.851, 5.464, 13.07], [8.592, 6.001, 16.426], [4.783, 3.776, 16.771], [3.216, 3.346, 14.62], [6.527, 3.109, 19.133], [6.641, 1.699, 16.911], [1.572, 8.492, 13.498], [6.595, 6.179, 17.785], [1.551, 7.992, 17.354], [6.525, 9.135, 17.703]]}, "structure_after_r2SCAN": {"cell_angstrom": [10.5, 10.5, 29.0], "elements": "Si O Si O O O O O O Si O O O O Si Si O Si O Si O O O O Si O Si Si O O Si O O Si Si Si O O O Si O Si O O O Si Si Si Si O O O O O O O O O O O Si Si O O Si O O Si O O O O O O O Hf Hf O O Hf O O O Hf O O Hf O Hf O O Hf O Hf O O Hf Hf O O Hf O O Hf O O O O Hf Hf Hf O O O O O Hf O Hf O O O O O O O O Hf Hf O O O Hf Hf Hf O O O O O O Hf Hf O O O O Sc Y Sc O O O Sc Sc Y O O O O Sc O Sc O", "tags": "00010100001101010001111001111001111101100101001000011001000111011110001111212111112121212121211111221211212122221112212222211211122122121222122211111111111111111111", "positions_angstrom": [[9.522, 5.212, 6.539], [1.116, 10.161, 7.75], [8.882, 2.516, 6.532], [5.437, 2.636, 14.194], [2.77, 6.05, 5.707], [7.862, 3.331, 12.379], [8.828, 3.955, 5.756], [6.67, 3.954, 9.105], [2.35, 8.626, 5.825], [1.227, 9.735, 6.16], [10.357, 5.482, 12.537], [8.008, 6.649, 12.01], [7.623, 1.512, 6.265], [4.207, 8.408, 10.083], [9.323, 7.994, 6.479], [3.217, 4.46, 9.308], [2.025, 3.406, 5.444], [4.542, 7.228, 8.99], [2.175, 1.933, 7.495], [3.87, 1.886, 13.873], [8.503, 1.29, 10.58], [0.782, 1.821, 9.696], [0.403, 2.791, 11.977], [5.944, 7.46, 8.171], [6.15, 8.318, 6.791], [4.764, 7.508, 15.566], [9.633, 6.763, 11.943], [10.499, 8.192, 9.442], [2.777, 0.18, 9.59], [8.635, 5.38, 7.907], [1.447, 2.0, 6.038], [5.868, 7.286, 13.18], [6.05, 2.151, 10.972], [7.657, 9.271, 16.354], [4.548, 3.881, 15.044], [0.415, 3.328, 10.43], [1.71, 0.561, 5.317], [4.166, 3.175, 9.585], [4.929, 5.248, 14.245], [3.375, 7.465, 6.275], [9.518, 6.581, 5.697], [7.484, 1.904, 11.698], [7.717, 8.217, 6.371], [4.167, 5.777, 9.676], [3.365, 7.484, 7.9], [2.111, 4.739, 6.421], [2.762, 9.153, 10.24], [8.258, 4.146, 8.882], [6.875, 0.624, 7.432], [3.033, 4.495, 7.716], [9.944, 7.774, 7.985], [3.376, 1.647, 12.392], [1.53, 0.4, 19.679], [5.924, 9.937, 6.884], [8.842, 2.826, 8.13], [9.958, 9.664, 9.905], [4.935, 7.755, 5.82], [0.576, 4.932, 6.919], [10.242, 9.147, 5.791], [1.608, 8.234, 9.58], [8.438, 10.284, 9.897], [5.689, 2.68, 9.503], [5.98, 1.523, 8.424], [10.019, 7.002, 10.394], [4.55, 6.944, 14.082], [9.472, 4.069, 10.065], [8.659, 8.445, 19.22], [1.67, 0.915, 8.647], [10.326, 1.927, 6.161], [8.086, 10.448, 8.277], [1.761, 4.247, 10.041], [2.27, 9.479, 11.739], [3.291, 0.729, 17.638], [3.098, 6.206, 17.512], [1.369, 4.428, 23.398], [2.007, 0.028, 15.643], [8.374, 5.873, 21.868], [0.779, 9.897, 17.143], [0.857, 8.416, 19.1], [10.065, 6.855, 19.298], [1.224, 3.873, 17.974], [3.278, 8.738, 17.551], [6.617, 2.037, 21.392], [10.072, 10.05, 18.743], [1.362, 1.984, 23.335], [3.43, 2.986, 18.882], [3.118, 3.28, 22.974], [1.287, 5.82, 19.795], [6.619, 3.287, 22.978], [3.821, 0.64, 14.87], [4.872, 9.678, 23.394], [10.292, 3.244, 16.551], [10.116, 7.28, 21.377], [2.821, 4.92, 18.95], [8.12, 0.414, 19.671], [8.567, 3.819, 17.482], [1.725, 1.92, 18.285], [3.359, 9.748, 19.217], [6.622, 10.007, 21.581], [8.375, 9.685, 23.392], [6.806, 9.231, 19.512], [3.122, 4.751, 21.582], [7.158, 10.045, 14.986], [6.682, 4.877, 19.113], [10.119, 10.006, 21.57], [1.206, 0.139, 13.792], [3.117, 2.03, 21.386], [10.333, 4.664, 15.275], [4.872, 0.621, 21.872], [10.122, 8.534, 22.96], [1.37, 0.618, 21.859], [10.111, 2.034, 21.38], [5.036, 0.422, 19.537], [10.119, 1.668, 18.277], [8.374, 5.721, 19.749], [8.37, 1.992, 23.344], [4.872, 5.869, 21.871], [9.973, 8.127, 12.805], [3.124, 8.532, 22.964], [6.632, 7.285, 21.386], [3.126, 7.278, 21.382], [3.124, 10.003, 21.574], [4.866, 4.43, 23.402], [7.898, 5.004, 14.339], [4.954, 8.354, 19.417], [1.372, 7.237, 23.33], [7.315, 0.804, 12.88], [7.235, 1.54, 14.81], [4.938, 2.008, 17.924], [8.382, 7.241, 23.342], [6.621, 4.757, 21.588], [8.243, 7.939, 15.694], [8.37, 0.625, 21.866], [1.371, 5.864, 21.864], [4.839, 7.328, 17.523], [4.865, 1.987, 23.348], [8.626, 10.299, 17.174], [4.877, 7.238, 23.34], [8.371, 4.435, 23.399], [10.121, 4.751, 21.578], [4.822, 5.496, 19.608], [6.627, 8.535, 22.97], [10.118, 3.281, 22.97], [1.373, 9.678, 23.385], [10.3, 6.632, 17.355], [7.516, 9.367, 10.818], [3.152, 7.176, 13.363], [8.063, 1.855, 18.152], [7.553, 8.79, 12.9], [9.625, 3.946, 13.504], [1.745, 8.517, 15.258], [1.318, 1.862, 16.256], [9.021, 2.288, 15.048], [1.586, 0.976, 12.061], [6.799, 5.346, 12.89], [8.5, 5.884, 16.225], [4.761, 3.671, 16.6], [3.157, 3.255, 14.483], [6.427, 2.928, 18.925], [6.541, 1.533, 16.725], [1.516, 8.385, 13.334], [6.522, 6.047, 17.523], [1.481, 7.816, 17.109], [6.449, 8.962, 17.46]]}, "run_times": ["melt and quench of 2 cells with the learned potential PET-MAD, 64 runs (164 atoms): 3,015 to 5,520 s each on 4 vCPUs (AMD EPYC, Intel Xeon).", "r²SCAN relaxation, 128 runs (164 atoms): 101 to 997 s each on 16 vCPUs (AMD EPYC, Intel Xeon).", "HSE06 single point, 4 runs (164 atoms): 421 to 898 s each on 16 vCPUs (AMD EPYC, Intel Xeon)."]}